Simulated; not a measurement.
{"formula": "Bi2InO4Cl", "space_group": "P4/mmm", "property": "orbital make-up of the electronic states", "method": {"name": "r²SCAN, with Löwdin's projections of the states", "program": "our DFT code", "known_error": "In our tests on 61 crystals, our DFT code and VASP agreed within 0.05 eV on a centre and 1 point on a share nine times in ten, but another choice of orbitals often changes a share by 10 to 60% of itself, and typically moves a centre by 0.1 eV, or by 0.3 for an early metal's d and 0.7 for a metal's p."}, "notes": ["Our DFT code projects the states on free atoms' orbitals, made orthogonal by Löwdin's method, and our own script averages over energy, so counts and shares are approximate.", "A shell's centre is the mean energy of the middle 80% of its filled states, over all its element's atoms, and its marks are the means around their 10% and 90% points. Its count includes its share of the bonds, so a formally empty shell has one too.", "What a shell has below the lowest energy that is counted, as in the 2s bands of N, O and F, is left out, so its count can be short.", "Energies are from the valence-band top, and states are counted down to −12 eV, or −17 for Bi 6s and In 5s. A shell may have gaps between its marks, so its centre is a mean and needn't be a level. Weight in a distant band can pull a mark far out, and the centre too.", "The shares of the highest filled and the lowest empty state are means over any states that are degenerate with them. Those within 0.3 eV can differ, since a flatter band nearby can outweigh that state.", "The rest of the states lies in shells that aren't named, such as most elements' outer s, or in no orbital, as between the atoms.", "These states are calculated without spin–orbit coupling, which would split Bi 6p and In 5p.", "The remaining notes are on the crystal's structure and ground state.", "The gap of an oxide of Zn, Cd, In or tetravalent Sn in r²SCAN is often half the real one.", "With spin–orbit coupling a gap in r²SCAN is usually too narrow, so it needn't be nearer the real one than the gap without."], "structure": {"cell": {"a": 3.806, "c": 8.951}, "sites": [["Bi", "2g", 0, 0, 0.2742], ["In", "1c", 0.5, 0.5, 0], ["O", "4i", 0, 0.5, 0.1476], ["Cl", "1d", 0.5, 0.5, 0.5]], "relaxed_in": "r²SCAN", "starting_structure": "a calculated one, made by putting other elements into a structure from the Materials Project or the Crystallography Open Database and relaxing it with the learned potential PET-OMat"}, "values": {"filled_shells": {"Bi 6s": {"electrons_per_atom": 1.7, "centre_eV": -8.36, "lower_mark_eV": -10.0, "upper_mark_eV": -1.3}, "Bi 6p": {"electrons_per_atom": 1.4, "centre_eV": -3.45, "lower_mark_eV": -4.9, "upper_mark_eV": -1.3}, "In 5s": {"electrons_per_atom": 0.6, "centre_eV": -5.04, "lower_mark_eV": -6.5, "upper_mark_eV": -3.9}, "In 5p": {"electrons_per_atom": 0.7, "centre_eV": -3.5, "lower_mark_eV": -4.9, "upper_mark_eV": -1.9}, "O 2p": {"electrons_per_atom": 4.9, "centre_eV": -2.62, "lower_mark_eV": -5.5, "upper_mark_eV": -0.7}, "Cl 3p": {"electrons_per_atom": 5.6, "centre_eV": -2.17, "lower_mark_eV": -3.8, "upper_mark_eV": -1.2}}, "shares_within_0.3_eV_of_the_valence_band_top_percent": {"O 2p": 65, "Cl 3p": 13, "Bi 6s": 12, "Bi 6p": 8, "the rest": 2}, "shares_within_0.3_eV_of_the_conduction_band_bottom_percent": {"Bi 6p": 74, "Bi 6s": 4, "O 2p": 3, "Cl 3p": 1, "the rest": 18}, "shares_of_the_highest_filled_state_percent": {"O 2p": 56, "Cl 3p": 20, "Bi 6s": 14, "Bi 6p": 8, "the rest": 1}, "shares_of_the_lowest_empty_state_percent": {"Bi 6p": 77, "Bi 6s": 3, "the rest": 19}}, "ground_state": {"method": "r²SCAN", "program": "our DFT code", "energy_above_hull_meV_per_atom": 8, "magnetic_order": "none"}, "run_times": {"this_property": ["Our DFT code, r²SCAN single point with density of states (8 atoms, 147 k-points, 1,575-point k-mesh for the density of states): 10 s on 16 vCPUs (Intel Xeon)."]}}